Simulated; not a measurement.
{"formula": "Sc5Sn", "space_group": "Cmmm", "property": "Mössbauer parameters", "of": {"nucleus": "119Sn"}, "method": {"name": "r²SCAN", "program": "dft", "known_error": "In our tests its isomer shifts missed 27 measured ones by 0.12 mm/s on average, and its splittings were typically a quarter off, and too large for tin(II)."}, "notes": ["The parameters are for atoms at rest. Velocities are for the γ ray of 23.87 keV. The splitting has the sign of eQVzz, for the excited level's tabulated quadrupole moment Q of −132 mb (Stone, IAEA, INDC(NDS)-0833, 2021).", "The hyperfine field rests on the calculated magnetic order, leaves out its orbital and dipolar parts, and isn't given as a value. At Sb in Pd₂MnSb it was 15% too large (Phys. Rev. C 13, OSTI 7362589).", "The isomer shift is against CaSnO₃ or SnO₂, from the density at the nucleus by a straight line that is fitted to the measured shifts of 27 sites. How well it ranks similar crystals hasn't been tested.", "Spin–orbit coupling is left out, which can move the gradients at and beside Sn. In our tests it moved some heavy elements' by next to nothing, and Bi's in Bi₂Se₃ by over half.", "The gradients are those of the magnetic state, whose order, uneven filling of the orbitals or slight distortion can give a site a gradient or an asymmetry that the structure's symmetry forbids.", "Where the asymmetry is near 1, the signs and Vzz's axis say little.", "The remaining notes are on the crystal's structure and ground state.", "r²SCAN can give a metal moments that are too large, or that the real one lacks, and can choose the wrong order."], "caution": "The crystal's structure or ground state is in some doubt; see the notes after the results.", "values": {"sites": {"Sn": {"isomer_shift_mm_per_s": 1.6, "quadrupole_splitting_mm_per_s": -0.26, "Vzz_1e21_V_per_m2": 2.79, "asymmetry": 0.83, "Vzz_axis": "along b", "contact_hyperfine_field_T": null}}}, "structure": {"cell": {"a": 4.477, "b": 14.162, "c": 4.481}, "sites": [["Sc", "2a", 0, 0, 0], ["Sc", "4i", 0, 0.3328, 0], ["Sc", "4j", 0, 0.1602, 0.5], ["Sn", "2c", 0.5, 0, 0.5]], "relaxed_in": "r²SCAN", "starting_structure": "a calculated one from the Alexandria database"}, "ground_state": {"method": "r²SCAN", "program": "dft", "energy_above_hull_meV_per_atom": 39, "magnetic_order": "ferromagnetic", "kind_of_order_is_decided_in_this_method": false}, "notes_on_the_results": {"notes": ["At Sn the calculation gives a contact hyperfine field of −18.0 T, counted as positive along the crystal's net spin moment.", "By Löwdin's projections, Sn's valence shell holds 1.44 s and 3.59 p electrons, of which the p orbital along the axis of Vzz holds 1.19 electrons, and the two across it 1.20 each on average. These counts move charge from anions to cations, so they compare only between sites with like neighbours, and to about 0.03 electron. In our tests an imbalance of under 0.2 electron followed the gradient poorly. In a few test crystals an s electron was worth about +3.6 mm/s of shift, and a p electron −0.4.", "The remaining notes are on the crystal's structure and ground state.", "The magnetic order is undecided, since the lowest states are too close to rank with confidence."]}, "run_times": {"this_property": ["r²SCAN single point with electric field gradients, 2 runs (6 atoms, spin-polarised): 34 s (1,344 k-points) and 69 s (2,808 k-points) on 16 vCPUs (AMD EPYC).", "r²SCAN single point (6 atoms, 648 k-points, spin-polarised): 62 s on 4 vCPUs (AMD EPYC).", "Together these used 32 vCPU-minutes."]}}